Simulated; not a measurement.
{"formula": "Nb2CTeS", "space_group": "P3m1", "property": "electron–phonon coupling and superconductivity", "method": {"name": "Harmonic phonons and their coupling to the electrons by linear response in r²SCAN, without spin–orbit coupling, and then the isotropic Eliashberg equations, with an assumed μ* of 0.13, the conventional value (arXiv:cond-mat/9604124), which we take at the phonons' root mean square energy", "program": "dft", "known_error": "In our tests on 39 superconductors it gave 0.3 to 5.5 times the measured transition temperature, and typically 1.3 times, on 20 its λ was typically 1.5 times the value inferred from experiment, and a few metals that hardly superconduct, or don't, got transitions of up to 12 K."}, "notes": ["The mesh of phonons stands for a supercell 15 Å wide. The electrons' smearing of 0.4 eV, with which the phonons were calculated, can hide a weak charge-density wave. For the sums over the Fermi surface, the phonons and their coupling were interpolated onto a much denser mesh.", "Our own script gets the gap at 0 K, which is Δ and not 2Δ, from the isotropic transition by Mitrović's fit, the coherence length from that gap, and the penetration depth from λ and the plasma energy, as means over directions for a crystal without defects."], "caution": "Some of these results are doubtful; see the notes after them.", "values": {"electron_phonon_coupling_lambda": 0.47, "lambda_by_the_element_that_moves": {"Nb": 0.29, "C": 0.02, "Te": 0.12, "S": 0.04}, "three_lowest_branches_share_of_lambda_percent": 23, "most_strongly_coupled_share_of_the_zone_that_gives_half_of_lambda_percent": 13, "superconducting_temperature_K": 1.2, "superconducting_temperature_at_other_mu_star_K": {"0.10": 2.1, "0.16": 0.56}, "superconducting_temperature_anisotropic_K": 1.3, "superconducting_temperature_by_mcmillans_formula_K": 1.3, "superconducting_temperature_by_allen_and_dynes_formula_K": 1.3, "superconducting_gap_meV": 0.18, "gap_spread_percent": 44, "london_penetration_depth_nm": 130, "coherence_length_nm": 250, "sommerfeld_coefficient_with_phonon_enhancement_mJ_per_K2_per_mol_of_formula_units": 4.7, "states_of_both_spins_at_fermi_level_per_eV_per_atom": 0.27, "plasma_energy_eV": 1.9, "root_mean_square_fermi_speed_1e6_m_per_s": 0.31, "coupling_weighted_logarithmic_mean_phonon_energy_meV": 20, "coupling_weighted_root_mean_square_phonon_energy_meV": 25, "lambda_times_mean_square_phonon_energy_meV2": 300, "phonon_energy_below_which_half_of_lambda_lies_meV": 18, "highest_phonon_energy_meV": 73}, "structure": {"cell": {"a": 3.339, "c": 9.181}, "sites": [["Nb", "1a", 0, 0, 0], ["Nb", "1b", "1/3", "2/3", 0.2499], ["C", "1c", "2/3", "1/3", 0.1303], ["Te", "1a", 0, 0, 0.4785], ["S", "1b", "1/3", "2/3", 0.8269]], "relaxed_in": "r²SCAN+rVV10", "starting_structure": "a calculated one from the Open Quantum Materials Database"}, "ground_state": {"method": "r²SCAN+rVV10", "program": "dft", "energy_above_hull_meV_per_atom": 5, "magnetic_order": "none"}, "notes_on_the_results": {"notes": ["The values aren't for the structure given, but for the one to which it relaxes again in r²SCAN without dispersion forces, where its volume is 3.0% larger.", "The density of states is averaged over much less than 0.1 eV, and a mean over that range differs from it.", "The anisotropic transition temperature is from equations that let the gap vary over the Fermi surface, and follow the density of states away from the Fermi level. At a quarter of that temperature, the middle 90% of the states at the Fermi level have gaps of 0.14 to 0.22 meV, a spread of 44% of their mean.", "With an eighth of the points on the mesh for the Fermi surface, λ comes out 1% lower, and the transition within 0.1 K. The full mesh's density of states is within 3% of the converged one. The phonons' own mesh wasn't refined. At q = (0, 0, 0.5) and q = (0.5, 0, 0.5) in the reciprocal axes of the cell that is given, where a distortion would double the primitive cell, the phonons are merely interpolated, so an instability there could be missed."]}, "run_times": {"this_property": ["r²SCAN single point (5 atoms, 144 k-points): 6 s on 4 vCPUs (Intel Xeon).", "r²SCAN relaxation (5 atoms, 484 k-points, 7 steps): 21 s on 4 vCPUs (Intel Xeon).", "r²SCAN relaxation (5 atoms, 1,125 k-points, 4 steps): 12 s on 16 vCPUs (Intel Xeon).", "r²SCAN DFPT electron–phonon coupling with its ground state, Boltzmann resistivity and Eliashberg equations (5 atoms, 288 k-points, 36-point q-mesh, 7,776-point fine k- and q-mesh): 28 min on 60 vCPUs (Intel Xeon).", "Together these used 28 vCPU-hours."]}}